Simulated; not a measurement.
{"formula": "La2Rh2AsPO2", "space_group": "P4mm", "property": "optical response and colour of a metal", "method": {"name": "r²SCAN", "program": "dft", "known_error": "In our tests on 21 metals, its reflectance near 633 nm missed the measured one by 4 percentage points in the median, but by 19 to 28 in copper, TiN and AuAl₂, and in an earlier test by 38 in VN."}, "notes": ["The spectrum is that of independent particles, without local fields or spin–orbit coupling. The free electrons' damping isn't calculated, but taken as 0.1 eV. The transitions between bands are smeared by 0.1 eV, and their lifetimes, which would smooth peaks and dips, are left out.", "A reflectance is a flat surface's at normal incidence, and the colour is that of its mirror reflection in daylight. They and ε are means over polarisations. The film is free-standing and has that mean ε, and the sunlight is AM1.5G. The sphere is far smaller than the wavelength, and a value for a range is a mean over photon energy.", "These are the figures of the magnetic order that is given, and can change much with that order. The plasma energy and colour can be far off if the moments are false. r²SCAN misplaces the f levels of La, so the transitions from or to them are unreliable.", "The lowest plasmon is taken as the first energy at which ε₁ rises through zero with an ε₂ under 2, or under 5 if that zero is sharp. The strongest peak of energy loss can lie far higher. Over 8 eV ε₁ often grazes zero, so the plasmon can be many eV wide, and another zero could have counted. Its energy hasn't been tested against measurement."], "caution": "The crystal's structure or ground state is in some doubt; see the notes after the results.", "structure": {"cell": {"a": 4.08, "c": 8.586}, "sites": [["La", "1a", 0, 0, 0], ["La", "1b", 0.5, 0.5, 0.284], ["Rh", "2c", 0.5, 0, 0.6535], ["As", "1a", 0, 0, 0.4927], ["P", "1b", 0.5, 0.5, 0.785], ["O", "2c", 0.5, 0, 0.1424]], "relaxed_in": "r²SCAN", "starting_structure": "a calculated one from the Open Quantum Materials Database"}, "values": {"unscreened_plasma_energy_of_free_electrons_eV": 3.19, "least_unscreened_plasma_energy_over_polarisations_eV": 0.25, "polarisation_of_plasmon_and_onset": "across c", "lowest_plasmon_eV": 14.54, "interband_onset_eV": null, "reflectance_percent": {"450 nm": 36, "550 nm": 40, "633 nm": 34, "650 nm": 32}, "permittivity_at_633_nm": {"ε1": 12, "ε2": 5.5}, "interband_ε2": {"0.5 eV": 7.9, "0.75 eV": 7.7, "1 eV": 7.8, "1.25 eV": 3.2, "1.5 eV": 2.1, "2 eV": 6.5, "3 eV": 10, "5 eV": 5.8}, "colour_CIELAB": {"L*": 68, "a*": -3, "b*": 3, "C*": 5}, "sunlight_absorbed_by_an_opaque_piece_percent": 62, "daylight_through_a_10_nm_film_percent": 38, "width_of_hyperbolic_range_eV": 0.44, "absorption_of_a_small_sphere_in_water_um2_per_um3": {"400 to 700 nm": 12, "700 to 1350 nm": 9.1}, "mean_interband_ε2_from_800_to_2500_nm": 5.8}, "ground_state": {"method": "r²SCAN", "program": "dft", "energy_above_hull_meV_per_atom": 0, "magnetic_order": "ferromagnetic", "kind_of_order_is_decided_in_this_method": false}, "notes_on_the_results": {"notes": ["The free electrons' plasma energy is 3.19 eV (3.9 across c and 0.2 along c). The plasmon is given for light polarised across c, where the crystal conducts best. That polarisation's ε₁ first rises through zero at 1.38 eV, but with an ε₂ of 3.7 that is too damped to count as a plasmon. With such a loss a zero counts only if its width is under a fifth of its energy, and this one's width is 0.31 eV. The lowest zero that is sharp, or has little loss, is the plasmon at 14.54 eV.", "Up to 8 eV, the mean ε₂ of the transitions between bands has local peaks of 12 at 2.2 eV and 6.8 at 5.4 eV. For light polarised across c, the ε₂ of the transitions between bands is already over 1 at 0.3 eV, the lowest energy that is looked at, so no onset is given. A clear window, in which it stays under 1 just above the plasmon, is looked for only where the plasmon lies under 5 eV.", "Between 0.5 and 5 eV, a small sphere of it in water absorbs with its most prominent peak at 1.29 eV, where its cross-section for each volume is 19 μm² per μm³ and ε is −2.4 + 4.6i for the polarisation that absorbs most. By 5 eV that cross-section has risen further, to 36. The sphere's plasmon needs ε₁ near −3.5 and a small ε₂.", "From 0.3 eV, the lowest energy that is looked at, to 0.74 eV the crystal is hyperbolic: ε₁ is negative for one polarisation and positive for another, and in both larger in size than ε₂. The loss matters least at 0.40 eV, where ε is −78 + 36i across c and 9.7 + 0.69i along c. Its upper end is set by the negative ε₁, and just beyond it ε is −14 + 15i across c.", "The remaining notes are on the crystal's structure and ground state.", "The magnetic order is undecided, since the lowest states are too close to rank with confidence. DFT often gives a metal weak moments that the real one lacks, so this one's may not be real."]}, "run_times": {"this_property": ["r²SCAN single point with independent-particle optics (8 atoms, 576 k-points, 124 bands, k·p interpolation between the k-points, spin-polarised): 3.1 min on 4 vCPUs (AMD EPYC)."]}}